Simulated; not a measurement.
{"formula": "LaInTeO6", "space_group": "P312", "property": "Pockels effect", "method": {"name": "r²SCAN perturbation theory for χ⁽²⁾, the Raman tensors, the Born charges and the vibrations at Γ, in a clamped cell at 0 K and at low optical frequency", "program": "The DFT code, with our own scripts for combining those by Veithen, Gonze and Ghosez's formula", "known_error": "In our tests on ten bulk crystals with gaps over 1.5 eV in r²SCAN, a main entry was typically 16% from the measured one and 0.6 to 1.3 times it, but three or four times off against films of AlN and GaN, and other entries were rougher."}, "notes": ["r is in Voigt's notation, with x along a and z along c. Symmetry gives the entries that aren't listed, and all change sign in the inverted crystal.", "Each largest value is over all polarisations of the light and directions of the field. The field's sense, which isn't given, is the one that makes r positive, and its parts' signs follow that.", "A field E changes the refractive index n by −n³rE/2.", "The values leave out spin–orbit coupling.", "The remaining notes are on the crystal's structure and ground state.", "The gap in r²SCAN is typically 20 to 30% too narrow, by our tests."], "values": {"largest_r_pm_per_V": 1.65, "largest_n3r_pm_per_V": 12.0, "largest_n3r_over_the_permittivity_along_the_field_pm_per_V": 0.89, "of_the_largest_r": {"light_polarised": "at θ = 74° from z and φ = 0° from x", "field": "at θ = 90° from z and φ = 90° from x", "electrons_part_pm_per_V": 0.2, "ions_part_pm_per_V": 1.45, "clamped_permittivity_along_the_field": 13.6, "vibrations_that_give_most": [{"frequency_cm-1": 127, "part_pm_per_V": 1.09, "kinetic_energy": "70% on La, 11% on O and 11% on In"}, {"frequency_cm-1": 409, "part_pm_per_V": 0.38, "kinetic_energy": "91% on O"}, {"frequency_cm-1": 267, "part_pm_per_V": 0.25, "kinetic_energy": "51% on O, 39% on In and 10% on Te"}]}, "r_pm_per_V": {"r22": 1.51, "r41": 0.47}, "electrons_parts_pm_per_V": {"r22": 0.21, "r41": 0.0}, "ions_parts_pm_per_V": {"r22": 1.3, "r41": 0.47}, "refractive_indices_for_light_polarised": {"across c": 1.945, "along c": 1.873}}, "structure": {"cell": {"a": 5.402, "c": 5.137}, "sites": [["La", "1a", 0, 0, 0], ["In", "1d", "1/3", "2/3", 0.5], ["Te", "1f", "2/3", "1/3", 0.5], ["O", "6l", 0.38, 0.0317, 0.7144]], "relaxed_in": "r²SCAN", "starting_structure": "a calculated one from the Alexandria database"}, "ground_state": {"method": "r²SCAN", "program": "dft", "energy_above_hull_meV_per_atom": 13, "magnetic_order": "none"}, "notes_on_the_results": {"notes": ["The electrons' response keeps r²SCAN's own gap, which is about 3.7 eV on its k-mesh, though a mesh can miss the band edges. The cell is clamped, as above its acoustic resonances, so the part that a piezoelectric strain adds is left out.", "The product n³r is largest for about the same light and field as r.", "The ratio of n³r to the clamped permittivity along the field is largest for about the same light and field as r."]}, "run_times": {"this_property": ["r²SCAN DFPT Raman tensors and χ⁽²⁾ with their ground state (9 atoms, 3×3×3 k-mesh, 4×4×4 k-mesh for the density and further k-points of its own for the field's response): 23 s on 16 vCPUs (Intel Xeon).", "r²SCAN DFPT Γ-point phonons, permittivity and Born charges with their ground state (9 atoms, 81 k-points, further k-points of its own for the field's response): 13 s on 16 vCPUs (AMD EPYC).", "Together these used 9.6 vCPU-minutes."]}}